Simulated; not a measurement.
{"step": "Al(N(CH3)2)* + H* → Al* + HN(CH3)2*", "face": "CoAl(110)", "about": "Part of a network of reactions for the thermal atomic layer deposition of CoAl on itself. The slab was cut from the crystal at rev-vdW-DF2's lattice (a = 2.839 Å), and is 6.2 Å thick, with its lowest 50% of atoms held and Al and Co outermost. It's the face that NiAl and RhAl have lowest in rev-vdW-DF2, and its surface energy is 5% above that of CoAl's own lowest, (210), at the middle of the film's range of chemical potentials. In rev-vdW-DF2's tests of this slab with Cl, CO and an adatom, a finer k-mesh than the energies' moved an energy of adsorption by up to 0.02 eV (0.8%), a wider cell (where the site was the same) by 0.006 eV (0.3%), and more held layers by 0.04 eV (1.9%), where the percentages are of those energies' mean size. The clean slab has no moment in rev-vdW-DF2, but r²SCAN+rVV10 has a magnetic state that is 41 meV an atom lower, which isn't used.", "method": "Plane-wave PAW DFT in our DFT code. rev-vdW-DF2 made the structures and vibrations, from starts that learned potentials proposed, and r²SCAN+rVV10, optB88-vdW and RPBE are single points on those structures. optB88-vdW is close kin to rev-vdW-DF2, so their agreement shows little, and RPBE has no dispersion, so it binds large fragments too weakly. A star marks what is adsorbed. Each fragment is alone in its cell on a clean face, where a film that grows is crowded and rough. Energies are electronic, with no zero-point energy unless they say so. The slab is Al32Co32, with its lowest 32 atoms held, in a cell of 0.91 nm² by 25 Å, with a dipole correction. Its k-mesh is 2×2 shifted for structures and 3×3 shifted for energies, which are extrapolated from a Gaussian smearing of 0.2 eV. Each energy had a search for lower electronic states. rev-vdW-DF2's also tested for a magnet, and the other methods have spin only where it found one. Wavenumbers are with the slab held still, so by the reduced mass the stretch of a bond to one of its atoms is too low, by up to about half where that atom is much the lighter. Reactants and products are each at their lowest found, and apart, from runs that aren't among those timed here. Atoms count as bonded within 1.22 times the sum of their covalent radii plus 0.1 Å, and hollows of different stacking aren't told apart.", "search": "The learned potential PET-MAD began 36 scans and 80 guesses with the bonds half made, and refined the lowest. Another learned potential climbed from 32 copies of the lowest tops. DFT tried 1 of the lowest paths, and a lower one may exist. Moves between sites and conformers are taken to be faster than the step. One calculator jumped between all these structures, which is the likely cause of any warning on its trajectory's energy.", "known_errors": ["Against 15 barriers of small molecules on Ru, Rh, Ir and NiAl, derived from measurements (three are those of functionals that match molecular beams, one of them RPBE), the mean absolute error was 0.41 eV (46% of the mean size) in rev-vdW-DF2, 0.50 (55%) in r²SCAN+rVV10, 0.35 (39%) in optB88-vdW and 0.16 (18%) in RPBE. On average rev-vdW-DF2 put the 7 from the gas 0.56 eV (77%) too low, the 5 splittings on the surface 0.29 eV (31%) too low and the 3 recombinations 0.28 eV (22%) too high. In rev-vdW-DF2, 29 differences between them of over 0.2 eV (0.87 on average) were 58% off, and 86% had the right sign. So rev-vdW-DF2 missed our pass mark (0.2 eV and 25%, with differences under 50% off and 85% right in sign). RPBE met it. Trends between faces are barely tested. No measured case had a halogen, a precursor or a large ligand, or was on Mo or a silicide.", "In all 26 whole reactions that were checked against tabulated enthalpies (of metal halides, carbonyls and RuO₄), all four methods put the way from the gaseous precursor to the film too far uphill, by a mean 1.6 to 1.9 eV a molecule (47% to 57% of the mean size). Their spread doesn't show this error, and how it's shared among the steps is unknown.", "A random 162 steps were searched again on PET-MAD alone, about three times as hard and from another seed. In rev-vdW-DF2 its top was over 0.1 eV lower (about 14% of a typical barrier) in 24, and that much higher in 11. Only 10 of the lower ones were converged saddles that lead to the products, and those were at most 0.5 eV lower.", "As a test of the program alone, VASP made r²SCAN+rVV10 single points on the same structures for 1099 steps of smaller fragments without spin. Its barriers differed from our DFT code's by a mean 0.004 eV (0.6% of their mean size), and by at most 0.03."], "outcome": "The top is a saddle that was converged on DFT's forces, with a negative curvature along its mode. DFT relaxations from its two sides gave the structures before and after it. Those could stop at 0.05 eV/Å, so either may be a shelf and no true minimum. It's the highest point of a path of several stages, not all of which DFT followed.", "top_above_the_reactants_eV": {"rev-vdW-DF2": 1.56, "r²SCAN+rVV10": 1.75, "optB88-vdW": 1.54, "RPBE": 1.77, "range": "0.23 eV, 14% of their mean size (0.21 eV without RPBE)"}, "reaction_energy_eV": {"rev-vdW-DF2": 0.98, "r²SCAN+rVV10": 1.02, "optB88-vdW": 1.0, "RPBE": 1.37, "range": "0.39 eV, 36% of their mean size (0.04 eV without RPBE)", "signs": "agree"}, "rates": {"about": "By transition-state theory, at kT/h over the highest in free energy of the top and the two sides, with no tunnelling, diffusion or count of equivalent paths. Where two fragments meet, a constant is per site, and is to be multiplied by both coverages. The adsorbate's atoms vibrate harmonically on a rigid slab, with imaginary modes and those under 50 cm⁻¹ raised to that, which understates the entropy of what is loosely bound.", "°C": [200, 300, 400], "forward": {"rev-vdW-DF2_zero_point_change_to_the_top_eV": 0.13, "rev-vdW-DF2_prefactor_over_the_top_at_300_°C_per_s": "4.1e+12", "log10_rate_constant_per_s": {"rev-vdW-DF2": [-5.4, -2.3, -0.1], "r²SCAN+rVV10": [-7.5, -4.0, -1.5], "optB88-vdW": [-5.2, -2.1, 0.1], "RPBE": [-7.6, -4.1, -1.6], "range": [2.4, 2.0, 1.7], "range_without_RPBE": [2.3, 1.9, 1.6]}}, "backward": {"rev-vdW-DF2_zero_point_change_to_the_top_eV": -0.07, "rev-vdW-DF2_prefactor_over_the_top_at_300_°C_per_s": "5.3e+13", "log10_rate_constant_per_s": {"rev-vdW-DF2": [8.1, 9.1, 9.9], "r²SCAN+rVV10": [6.6, 7.9, 8.8], "optB88-vdW": [8.6, 9.5, 10.2], "RPBE": [10.1, 10.8, 11.3], "range": [3.5, 2.9, 2.5], "range_without_RPBE": [2.0, 1.6, 1.4]}}}, "in_rev-vdW-DF2": {"apart": {"Al(N(CH3)2)*": "Al to 2 Al and 2 Co", "H*": "H to 2 Co", "Al*": "Al to 2 Al and 2 Co", "HN(CH3)2*": "N to 1 Co"}, "along_the_path": {"before": {"eV_against_the_top_on_the_structures_mesh": -0.92, "parting_Al1–N6_Å": 2.05, "forming_N6–H11_Å": 1.04, "bonded": "Al to 2 Al and 2 Co"}, "top": {"eV_against_the_top_on_the_structures_mesh": 0.0, "parting_Al1–N6_Å": 3.61, "forming_N6–H11_Å": 1.03, "bonded": "Al to 2 Al and 2 Co"}, "after": {"eV_against_the_top_on_the_structures_mesh": -0.49, "parting_Al1–N6_Å": 4.48, "forming_N6–H11_Å": 1.03, "bonded": "Al to 2 Al and 2 Co; N to 1 Co"}}, "at_the_top": {"bonds_to_the_slab_Å": {"Al1–Co(s)": [2.31, 2.31], "Al1–Al(s)": [2.72, 2.75]}, "own_bonds_Å": {"C2–N6": 1.46, "N6–C7": 1.46}, "bader_charge_e": 0.79, "bader_charges_e": {"Al1": 0.81, "C2": 0.32, "N6": -1.0, "C7": 0.33}, "work_function_eV": {"clean": 5.0, "with_it": 4.07}, "d_band_centre_of_the_bonded_atoms_when_clean_eV": -0.72, "largest_move_of_a_slab_atom_Å": 0.13, "wavenumbers_cm-1": "94i 56 62 66 105 127 181 187 226 262 288 381 770 919 994 1056 1133 1138 1216 1383 1403 1406 1417 1430 1449 1452 2864 2868 2938 2944 2971 2993 3290", "structure_Å": "Al1 0.00 0.00 1.68; C2 2.65 -2.37 3.28; H3 2.65 -3.22 2.58; H4 3.18 -2.66 4.20; H5 1.61 -2.14 3.53; N6 3.26 -1.21 2.63; C7 3.36 -0.04 3.49; H8 3.90 0.76 2.96; H9 3.87 -0.25 4.44; H10 2.34 0.33 3.72; H11 4.20 -1.46 2.28; Al(s) -1.69 1.18 -0.10; Al(s) 1.71 -1.24 -0.07; Co(s) 0.84 1.13 -0.14; Co(s) -0.80 -1.20 -0.12"}}, "run_times": ["a search for a fragment's poses with the learned potential PET-MAD (74 atoms): 449 s on 16 vCPUs (AMD EPYC).", "a search for a step's saddles with the learned potential PET-MAD (75 atoms): 4,017 s on 16 vCPUs (AMD EPYC).", "rev-vdW-DF2 search for a saddle and its ends in our DFT code, with the learned potential PET-MAD choosing the steps (75 atoms): 482 s on 16 vCPUs (AMD EPYC).", "rev-vdW-DF2 relaxation of a slab in our DFT code (64 atoms): 17 s on 16 vCPUs (AMD EPYC).", "rev-vdW-DF2 single point on a slab in our DFT code, with a search for lower electronic states, 3 runs (64 to 75 atoms): 11 to 459 s each on 16 vCPUs (AMD EPYC).", "r²SCAN+rVV10 single point on a slab in our DFT code, with a search for lower electronic states, 2 runs (64 to 75 atoms): 66 to 151 s each on 16 vCPUs (AMD EPYC).", "optB88-vdW single point on a slab in our DFT code, with a search for lower electronic states, 2 runs (64 to 75 atoms): 23 to 47 s each on 16 vCPUs (AMD EPYC).", "RPBE single point on a slab in our DFT code, with a search for lower electronic states, 2 runs (64 to 75 atoms): 18 to 39 s each on 16 vCPUs (AMD EPYC).", "searches for saddles and their ends with a learned potential, and not DFT (75 atoms): 24 s on one shared H100.", "rev-vdW-DF2 force constants of an adsorbate by finite differences in our DFT code, 2 runs (75 atoms): 422 to 466 s each on 16 vCPUs (AMD EPYC)."]}